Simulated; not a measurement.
{"formula": "I", "space_group": "Cmce", "property": "the gap in a hybrid made for molecules, with unscreened exchange at long range", "method": {"name": "a long-range corrected hybrid, starting from the crystal as relaxed in r²SCAN+rVV10", "program": "dft", "settings": {"hybrid": "CAM-B3LYP"}, "run_in": "CAM-B3LYP", "as_run": ["The DFT code calculated the crystal as relaxed in r²SCAN+rVV10, with no atom moved, in CAM-B3LYP, which has 19% exact exchange at short range and 65% at long range, with parameters fitted to molecules."], "in_general": "CAM-B3LYP (Yanai et al., 2004) and LC-ωPBE (Vydrov and Scuseria, 2006) lack a crystal's screening. Spin–orbit coupling and zero-point motion are left out. Allowing for those, in our tests CAM-B3LYP's gaps were 1 to 3 eV too wide in semiconductors and main-group oxides, and LC-ωPBE's 4 to 5, reaching 5 and 7 with partly filled d shells. CAM-B3LYP was within about 1 eV in alkali halides and alkaline-earth fluorides. The DFT code gives the levels and the moments. Our own scripts find the band edges, taking levels between the k-mesh's points from a like hybrid of shorter range.", "caveats": ["Spin–orbit coupling, which is left out, may narrow this gap. In our tests on 207 iodides, pooled over methods from PBE and r²SCAN to hybrids and G₀W₀, it took 0.2 eV off the gap in the median, and up to 0.5."]}, "notes": ["The DFT code calculated the crystal as relaxed in r²SCAN+rVV10, with no atom moved, in CAM-B3LYP, which has 19% exact exchange at short range and 65% at long range, with parameters fitted to molecules."], "values": {"band_gap_by_CAM-B3LYP_in_eV": 4.24}, "structure": {"cell": {"a": 7.337, "b": 4.545, "c": 9.757}, "sites": [["I", "8f", 0, 0.1622, 0.1207]], "relaxed_in": "r²SCAN+rVV10", "starting_structure": "a measured one from the Crystallography Open Database"}, "notes_on_the_results": {"notes": ["Band gap (CAM-B3LYP): 4.24 eV, indirect, from the zone-boundary point k = (0.5, 0.5, 0.5) to a point near k = (1, 0.11, 0). The least direct gap is 4.66 eV, at a point near k = (0.14, 0.14, 0). Spin–orbit coupling, which is left out, may narrow this gap. In our tests on 207 iodides, pooled over methods from PBE and r²SCAN to hybrids and G₀W₀, it took 0.2 eV off the gap in the median, and up to 0.5. r²SCAN+rVV10's own gap is 1.14 eV, from Γ to a point near k = (1, 0.11, 0), and its least direct gap is 1.33 eV. Here k is in the reciprocal axes of the conventional cell."]}, "run_times": {"this_calculation": ["CAM-B3LYP single point (4 atoms, 147 k-points): 24 s on 16 vCPUs (AMD EPYC).", "The DFT code, double-range-separated hybrid single point with band energies (4 atoms, 147 k-points, bands at 8 k-points): 78 s on 16 vCPUs (Intel Xeon).", "Together these used 27 vCPU-minutes."]}}